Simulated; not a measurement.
{"formula": "GeN2", "space_group": "Pa-3", "property": "core-level binding energy in X-ray photoemission", "of": {"line": "Ge 3d5/2"}, "method": {"name": "HSE06 without the valence electrons' spin–orbit coupling, with a core electron taken out of one atom in a supercell of 96 atoms, and the valence electrons relaxed (ΔSCF)", "program": "dft", "known_error": "In our tests without moments, this calculation in HSE06 put 15 measured lines of elements past Ti too low by 0.4 to 2.8 eV, so only differences between one element's crystals should be set against measurements."}, "notes": ["The hole leaves the supercell charged. The DFT code adds 0.33 eV for its periodic images, with the electrons' permittivity of 6.7 that it gives in r²SCAN.", "Counted from the valence band's top, an energy tells as much of that top as of the atom's charge, and a spectrum that is counted from the Fermi level would lie higher.", "The energies are the calculation's own, with no measured line to set their scale. In the supercell, the DFT code's search for a lower state of the electrons was off. Satellites, vibrations and surfaces are left out.", "The remaining notes are on the crystal's structure and ground state.", "The gap in r²SCAN is typically 20 to 30% too narrow, by our tests."], "structure": {"cell": {"a": 4.678}, "sites": [["Ge", "4a", 0, 0, 0], ["N", "8c", 0.4103, 0.4103, 0.4103]], "relaxed_in": "r²SCAN", "starting_structure": "a calculated one from the Open Quantum Materials Database"}, "values": {"binding_energy_from_the_valence_band_top_eV": 29.72, "counted_from": "the valence band's top"}, "ground_state": {"method": "r²SCAN", "program": "dft", "energy_above_hull_meV_per_atom": 325, "magnetic_order": "none"}, "notes_on_the_results": {"notes": ["The same calculation in plain r²SCAN gives 31.00 eV. Part of that difference is the core's own, and alike in all of the element's crystals."]}, "run_times": {"this_property": ["HSE06 single point (12 atoms, 32 k-points): 6 s on 16 vCPUs (AMD EPYC).", "r²SCAN DFPT permittivity and Born charges with their ground state (12 atoms, 250 k-points, further k-points of its own for the field's response): 6 s on 16 vCPUs (AMD EPYC).", "pydefect, image-charge correction: 2 s on 4 vCPUs (Intel Xeon).", "HSE06 ΔSCF core-level binding energy from a ground state and a spin-polarised core-hole run (96 atoms, 4 k-points): 11 min on 16 vCPUs (AMD EPYC).", "r²SCAN single point (12 atoms, 32 k-points): 4 s on 4 vCPUs (AMD EPYC).", "r²SCAN ΔSCF core-level binding energy from a ground state and a spin-polarised core-hole run (96 atoms, 4 k-points): 37 s on 16 vCPUs (AMD EPYC).", "Together these used 3.2 vCPU-hours."]}}